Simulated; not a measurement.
{"formula": "Ni3Sn4", "space_group": "R-3m", "property": "Bader charges", "method": {"name": "r²SCAN, with Bader's analysis of the density", "program": "our DFT code", "known_error": "In our tests on over 100 crystals, our DFT code's and VASP's mean charges of an element differed by 0.01 e in the median, and by about 0.3 e at most, in perchlorates, where our DFT code's match a calculation with all the electrons."}, "notes": ["Sites are numbered by element in the order of the structure's list, and are given only where an element's atoms differ by 0.05 e or more.", "A Bader charge is not an oxidation state: in a salt it's usually smaller, and in an alloy it also counts how the atoms share the space.", "Our own script averages the atoms' charges, and gives any maximum of the density on a bond between two like atoms of a non-metal or metalloid to those atoms.", "Electrons between the atoms, as in an electride, count as an atom's unless the density has a maximum there.", "The values leave out spin–orbit coupling.", "The remaining notes are on the crystal's structure and ground state.", "r²SCAN puts grey tin, the reference for Sn, about 0.1 eV per atom too far below white tin, the metal (against the real difference in Mehl et al., arXiv:2010.07168). So a metal's formation energy can be about 0.1 eV too high for each Sn atom, as our fit to measured intermetallics also finds, with a wide scatter. That changes its energy above the hull only where elemental Sn is a competing phase."], "caution": "The crystal's structure or ground state is in some doubt; see the notes after the results.", "values": {"mean_charges_e": {"Ni": -0.46, "Sn": 0.35}, "charges_of_unlike_sites_e": {"Ni1": -0.39, "Ni2": -0.5, "Sn1": 0.29, "Sn2": 0.4}, "mean_basin_volumes_Å3": {"Ni": 14.5, "Sn": 21.0}}, "structure": {"cell": {"a": 4.1, "c": 26.272}, "sites": [["Ni", "3a", 0, 0, 0], ["Ni", "6c", 0, 0, 0.0951], ["Sn", "6c", 0, 0, 0.2014], ["Sn", "6c", 0, 0, 0.3789]], "relaxed_in": "r²SCAN", "starting_structure": "a calculated one from the Alexandria database"}, "ground_state": {"method": "r²SCAN", "program": "our DFT code", "energy_above_hull_meV_per_atom": 12, "magnetic_order": "none"}, "notes_on_the_results": {"notes": ["The remaining notes are on the crystal's structure and ground state.", "Another structure of this formula, a measured one (COD 2106093) in space group C2/m, lies 5 meV per atom below the crystal."]}, "run_times": {"this_property": ["Our DFT code, r²SCAN single point with Bader charges (7 atoms, 722 k-points): 18 s on 4 vCPUs (AMD EPYC)."]}}